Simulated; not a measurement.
{"series": "Mn on C's site in different crystals, at a charge of +1, as a scatterer of heat", "what_changes": "the host, in order of its own conductivity", "about": "These values are gathered from the members' own records, and the series may have further members that aren't given here. A pair of members is compared in the methods that have both. The methods disagree on it if two put it in opposite orders, each by more than any stated margin, and it's otherwise too close to tell if one is within that margin. Signs are counted likewise. A percentage is null where the mean size is within the margin. Agreement between methods doesn't show that they're right.", "quantities": [{"quantity": "the thermal resistivity that 1e20 defects per cm³ add at 300 K, in m K/kW", "methods_and_checks": ["Each value is from VASP's force constants in that method, our T-matrix for one defect, and phono3py's Boltzmann equation, with our own sum over the three lowest branches. HSE06 and PBEsol take part of their force constants from r²SCAN, so the three aren't independent. Scattering by free carriers is left out, and for dopants that give them the measured added resistivity is typically four times r²SCAN's. For other impurities r²SCAN's is typically off by a factor of 1.6, either way. Both missed our pass mark of 1.5. Defects nearly always lower the conductivity, so the tally of signs says little here."], "members": [{"member": "4H-SiC", "note": "It's at 2a (0, 0, 0.1874). In r²SCAN the guest has moved 1.0 Å off the site of the C that it replaces, so it isn't a plain substitution, and is more like an interstitial beside a vacancy.", "r²SCAN": 4.17, "HSE06": 4.45, "PBEsol": 5.0}, {"member": "3C-SiC", "note": "In r²SCAN the guest has moved 1.1 Å off the site of the C that it replaces, so it isn't a plain substitution, and is more like an interstitial beside a vacancy.", "r²SCAN": 3.66, "HSE06": 3.91, "PBEsol": 4.61}, {"member": "diamond", "r²SCAN": 1.39, "HSE06": 1.29, "PBEsol": 1.42}], "agreement": {"all methods": {"on_each_member's_sign": {"agree": 3, "disagree": 0}, "on_each_pair's_order": {"agree": 3, "disagree": 0}}, "HSE06 against r²SCAN": {"on_each_member's_sign": {"agree": 3, "disagree": 0}, "on_each_pair's_order": {"agree": 3, "disagree": 0}, "mean_difference": 0.143, "mean_absolute_difference_as_percent_of_the_mean_size": 6.8, "mean_absolute_difference_in_changes_between_members_as_percent_of_their_mean_size": 13.7}, "PBEsol against r²SCAN": {"on_each_member's_sign": {"agree": 3, "disagree": 0}, "on_each_pair's_order": {"agree": 3, "disagree": 0}, "mean_difference": 0.603, "mean_absolute_difference_as_percent_of_the_mean_size": 19.6, "mean_absolute_difference_in_changes_between_members_as_percent_of_their_mean_size": 33.1}}}, {"quantity": "the fall in the conductivity, as a mean over directions, at 300 K with 1e20 defects per cm³, in per cent", "methods_and_checks": ["Each value is from VASP's force constants in that method, our T-matrix for one defect, and phono3py's Boltzmann equation, with our own sum over the three lowest branches. HSE06 and PBEsol take part of their force constants from r²SCAN, so the three aren't independent. Scattering by free carriers is left out, and for dopants that give them the measured added resistivity is typically four times r²SCAN's. For other impurities r²SCAN's is typically off by a factor of 1.6, either way. Both missed our pass mark of 1.5. Defects nearly always lower the conductivity, so the tally of signs says little here."], "members": [{"member": "4H-SiC", "note": "It's at 2a (0, 0, 0.1874). In r²SCAN the guest has moved 1.0 Å off the site of the C that it replaces, so it isn't a plain substitution, and is more like an interstitial beside a vacancy.", "r²SCAN": 63.2, "HSE06": 66.9, "PBEsol": 67.4}, {"member": "3C-SiC", "note": "In r²SCAN the guest has moved 1.1 Å off the site of the C that it replaces, so it isn't a plain substitution, and is more like an interstitial beside a vacancy.", "r²SCAN": 63.6, "HSE06": 66.9, "PBEsol": 68.1}, {"member": "diamond", "r²SCAN": 75.9, "HSE06": 76.4, "PBEsol": 75.9}], "agreement": {"margin": 1.0, "all methods": {"on_each_member's_sign": {"agree": 3, "disagree": 0}, "on_each_pair's_order": {"agree": 2, "disagree": 0, "too_close_to_tell": 1}}, "HSE06 against r²SCAN": {"on_each_member's_sign": {"agree": 3, "disagree": 0}, "on_each_pair's_order": {"agree": 2, "disagree": 0, "too_close_to_tell": 1}, "mean_difference": 2.5, "mean_absolute_difference_as_percent_of_the_mean_size": 3.7, "mean_absolute_difference_in_changes_between_members_as_percent_of_their_mean_size": 25.2}, "PBEsol against r²SCAN": {"on_each_member's_sign": {"agree": 3, "disagree": 0}, "on_each_pair's_order": {"agree": 2, "disagree": 0, "too_close_to_tell": 1}, "mean_difference": 2.9, "mean_absolute_difference_as_percent_of_the_mean_size": 4.3, "mean_absolute_difference_in_changes_between_members_as_percent_of_their_mean_size": 35.4}}}, {"quantity": "the guest's mean stiffness against being moved alone, as a change in per cent from that of the atom that it replaces", "methods_and_checks": ["Each value is from VASP's force constants in that method, our T-matrix for one defect, and phono3py's Boltzmann equation, with our own sum over the three lowest branches. HSE06 and PBEsol take part of their force constants from r²SCAN, so the three aren't independent. Scattering by free carriers is left out, and for dopants that give them the measured added resistivity is typically four times r²SCAN's. For other impurities r²SCAN's is typically off by a factor of 1.6, either way. Both missed our pass mark of 1.5."], "members": [{"member": "4H-SiC", "note": "It's at 2a (0, 0, 0.1874). In r²SCAN the guest has moved 1.0 Å off the site of the C that it replaces, so it isn't a plain substitution, and is more like an interstitial beside a vacancy.", "r²SCAN": -23.0, "HSE06": -29.0, "PBEsol": -24.0}, {"member": "3C-SiC", "note": "In r²SCAN the guest has moved 1.1 Å off the site of the C that it replaces, so it isn't a plain substitution, and is more like an interstitial beside a vacancy.", "r²SCAN": -24.0, "HSE06": -30.0, "PBEsol": -25.0}, {"member": "diamond", "r²SCAN": -20.0, "HSE06": -27.0, "PBEsol": -23.0}], "agreement": {"margin": 2.0, "all methods": {"on_each_member's_sign": {"agree": 3, "disagree": 0}, "on_each_pair's_order": {"agree": 0, "disagree": 0, "too_close_to_tell": 3}}, "HSE06 against r²SCAN": {"on_each_member's_sign": {"agree": 3, "disagree": 0}, "on_each_pair's_order": {"agree": 1, "disagree": 0, "too_close_to_tell": 2}, "mean_difference": -6.33, "mean_absolute_difference_as_percent_of_the_mean_size": 28.4, "mean_absolute_difference_in_changes_between_members_as_percent_of_their_mean_size": 25.0}, "PBEsol against r²SCAN": {"on_each_member's_sign": {"agree": 3, "disagree": 0}, "on_each_pair's_order": {"agree": 0, "disagree": 0, "too_close_to_tell": 3}, "mean_difference": -1.67, "mean_absolute_difference_as_percent_of_the_mean_size": 7.5, "mean_absolute_difference_in_changes_between_members_as_percent_of_their_mean_size": 50.0}}}]}